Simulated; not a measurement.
{"formula": "Ca4Al6WO16", "space_group": "I-43m", "property": "the elastic constants, and the bulk, shear and Young's moduli", "method": {"name": "small strains, starting from the crystal as relaxed in rVV10", "program": "VASP 6.6.1", "run_in": "rVV10", "as_run": ["VASP strained the relaxed crystal, in rVV10."], "in_general": "The cell is strained slightly along each independent direction, its atoms are relaxed, and the elastic constants are read from the stresses, in the ground state's own method and magnetic order. The moduli are Hill's means for a dense polycrystal at 0 K. They say how a perfect crystal gives at first, and nothing of when it yields or breaks. Our DFT code, VASP or ABINIT gives the forces and stresses, and our own scripts fit the constants to them. Outside our DFT code they also relax the atoms, and they correct VASP's stress for its cutoff."}, "notes": ["VASP strained the relaxed crystal, in rVV10."], "values": {"bulk_modulus_in_GPa": 83, "shear_modulus_in_GPa": 33, "Young's_modulus_in_GPa": 88}, "structure": {"cell": {"a": 9.432}, "sites": [["Ca", "8c", 0.2505, 0.2505, 0.2505], ["Al", "12d", 0.25, 0.5, 0], ["W", "2a", 0, 0, 0], ["O", "8c", 0.1103, 0.1103, 0.1103], ["O", "24g", 0.153, 0.153, 0.5465]], "relaxed_in": "rVV10", "starting_structure": "a calculated one from the Materials Project"}, "notes_on_the_results": {"notes": ["Elastic constants in GPa (atoms relaxed under strains of about 1%): C₁₁ = 107, C₁₂ = 71.7, C₄₄ = 50.9.", "A polycrystal, by Hill's mean: bulk modulus 83.3 GPa, shear modulus 33.1 GPa, Young's modulus 87.8 GPa, Poisson's ratio 0.32."]}, "run_times": {"this_calculation": ["The learned potential PET-OMat, finite-difference Hessian to precondition DFT's relaxation, 3 runs (27 atoms): 8 to 16 s each on 4 vCPUs (AMD EPYC), summing to 40 s.", "VASP, rVV10 relaxation in a fixed cell for the elastic constants, 3 runs (27 atoms, 4×4×4 k-mesh): from 2.0 min (2 steps) to 7.7 min (3 steps) on 32 vCPUs, summing to 16 min.", "Together these used 8.4 vCPU-hours."]}}